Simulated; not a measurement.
{"material": "amorphous SiO₂/largely crystalline HfO₂ with an oxide layer of 50% Po and 50% Th", "family": "dipole layers between amorphous silica and largely crystalline hafnia", "design": {"dopant": "Th", "codopant": "Po", "share": 50}, "added_cations_1e14_per_cm2": {"Po": 3.63, "Th": 3.63}, "method": "Learned potentials made this structure. NEP89 quenched the two films, and PET-MAD relaxed them, and then, with every mass set to 25 u, melted the middle of the stack at 5000 K, held it at 3200 K for 4.5 ps, cooled it to 1400 K in 9 ps and then to 100 K, and relaxed it. r²SCAN at 500 eV (PAW, Γ point, dipole correction) then relaxed it for up to 12 steps, towards 0.12 eV/Å. Atoms tagged 0 stayed where the potentials put them, and those tagged 2 moved as one body. The undoped stacks' and crystalline oxides' values were calculated beforehand in the DFT code, with the same PAW files. A threshold shift is the vacuum step of a blank, which is the same stack with a layer of HfO₂, less this stack's.", "check_against_measurements": "This method missed its check: for six elements, differences between mean shifts were 0.32 V off, where 0.25 was allowed and predicting no change gives 0.44. That supports a large change's direction, and not its size. The other quantities are unchecked. No measured shift was compared for Po. No measured shift was compared for Th.", "limits": "There is no silicon channel, gate metal or fixed charge, and the layer was put at the interface by hand. The potentials have no explicit long-range electrostatics. PET-MAD's energies favour large dipoles more than r²SCAN's do, so it probably exaggerates differences between layers. The slab's free faces can set its gap. The melt's height is fixed by an assumed volume for each oxide, which the added thickness mostly repeats.", "note": "This is one small glass. Its step scatters from glass to glass by 0.6 to 1.2 V, depending on the layer, so only the mean of many is a prediction. A state's shares are as the DFT code divides it among the atoms, and another division would give other shares.", "zero_of_the_shifts": "The blank only adds HfO₂ to HfO₂, which should shift nothing, yet its vacuum step lies 0.26 ± 0.05 V from that of the stack with no layer, for an unknown cause. So the zero of these shifts is unsure by about that much, and those from the blank were mostly more negative than the measured ones.", "threshold_shift_of_all_cells_V": {"mean": -0.834, "standard_error": 0.07, "cells": 127, "mean_from_the_stack_with_no_layer": -0.569}, "r2SCAN": {"vacuum_step_hafnia_less_silica_eV": -0.837, "slab_gap_eV": 3.368, "highest_filled_state_shares": {"O": 0.94, "Si": 0.0, "Hf": 0.04, "Th": 0.0, "Po": 0.01}, "lowest_empty_state_shares": {"O": 0.45, "Si": 0.03, "Hf": 0.0, "Th": 0.02, "Po": 0.5}, "threshold_shift_V": -0.843, "largest_force_left_eV_per_angstrom": 0.086, "dopants": {"Po": {"effective_coordination_number": 3.74, "oxygen_bond_angstrom": 2.067, "share_of_its_oxygens_on_Si": 0.6, "share_of_its_oxygens_on_Hf": 0.2}, "Th": {"effective_coordination_number": 6.42, "oxygen_bond_angstrom": 2.373, "share_of_its_oxygens_on_Si": 0.38, "share_of_its_oxygens_on_Hf": 0.52}}, "Si_O_Si_bridges": 39, "oxygens_on_one_Si": 18, "O_O_bonds": 0}, "structure_from_the_learned_potentials": {"cell_angstrom": [10.5, 10.5, 30.0], "elements": "O O Si O O Si O Si Si O O O Si O O O O O O O O O O Si O O O O O Si Si O Si Si O O O O Si O O O O Si Si O Si Si Si O O Si Si O Si O O O Si O O O Si O Si O O Si O O O Si O O Hf O O O Hf O Hf O O O O O O Hf O O Hf O O O O O Hf O Hf O Hf O Hf O Hf Hf O Hf Hf Hf O Hf O O Hf O O Hf O Hf O Hf O O O O O O O O Hf Hf O Hf O O O O Hf O Hf O O O O Th O Th O O O O O Po O Po Th O O O O Po O O Th O O Po", "tags": "101110010000011110111100011001100101111000100010100000101101001000011010121221211211122112111121122211222212222121212122112212211112111222211212111111111111111111111111", "positions_angstrom": [[6.505, 7.164, 11.307], [4.267, 9.809, 9.0], [2.432, 2.712, 10.698], [8.413, 5.999, 19.04], [1.239, 2.441, 11.773], [1.011, 0.326, 6.953], [6.202, 9.382, 7.08], [6.797, 10.375, 11.957], [4.406, 6.244, 7.422], [1.91, 1.123, 5.851], [3.037, 5.492, 7.812], [6.726, 3.792, 5.392], [10.164, 8.204, 6.84], [1.203, 6.799, 10.222], [0.282, 4.596, 12.95], [5.175, 7.472, 13.522], [8.438, 3.159, 11.87], [7.624, 4.59, 7.81], [2.131, 9.271, 10.594], [5.406, 9.498, 11.754], [3.733, 3.281, 11.54], [2.86, 1.257, 10.146], [8.337, 10.475, 8.07], [10.288, 6.881, 9.382], [7.386, 8.302, 9.119], [1.982, 3.805, 9.586], [7.989, 9.347, 11.465], [5.408, 3.419, 7.674], [9.9, 5.67, 8.376], [0.443, 7.889, 13.905], [5.159, 7.879, 11.956], [10.489, 1.35, 7.658], [3.357, 1.663, 6.378], [2.142, 7.757, 11.181], [8.288, 2.269, 6.739], [8.368, 4.685, 14.683], [2.377, 3.213, 14.035], [4.84, 10.049, 14.879], [7.758, 7.974, 10.633], [9.252, 4.658, 5.888], [2.946, 2.609, 7.659], [0.332, 9.541, 6.227], [3.744, 7.39, 11.277], [2.288, 4.052, 7.988], [7.985, 3.82, 6.42], [8.599, 2.178, 9.374], [7.621, 2.562, 10.621], [4.647, 9.438, 7.459], [2.791, 10.277, 9.518], [0.233, 6.815, 6.205], [1.908, 10.267, 8.177], [6.268, 4.406, 8.663], [8.918, 1.454, 7.977], [4.84, 5.424, 6.056], [2.999, 5.221, 16.633], [10.433, 8.205, 8.454], [7.131, 5.905, 16.813], [6.564, 3.723, 10.088], [7.622, 9.087, 7.734], [9.107, 7.034, 10.537], [4.16, 0.255, 6.606], [5.475, 5.844, 8.63], [0.908, 3.099, 13.223], [4.175, 7.852, 7.212], [10.364, 5.351, 6.844], [8.543, 8.26, 6.681], [1.026, 4.237, 6.986], [6.802, 7.493, 16.995], [5.516, 0.724, 17.165], [4.233, 2.712, 5.462], [6.766, 1.217, 11.013], [5.255, 3.833, 6.077], [0.986, 7.28, 15.354], [6.722, 0.709, 24.548], [6.853, 2.582, 20.423], [6.725, 4.209, 24.557], [1.47, 0.707, 24.548], [0.366, 0.828, 20.982], [2.766, 9.45, 24.179], [3.524, 6.077, 15.392], [6.881, 5.968, 20.469], [9.492, 2.457, 22.788], [8.679, 9.644, 19.555], [0.611, 2.549, 18.886], [0.335, 5.842, 19.041], [9.163, 7.709, 24.6], [6.77, 5.956, 22.596], [1.693, 5.923, 20.458], [5.508, 4.142, 20.925], [6.767, 9.459, 22.59], [9.535, 7.638, 19.53], [8.591, 2.157, 19.495], [4.162, 9.625, 19.42], [8.023, 7.653, 20.904], [6.771, 2.465, 22.594], [8.053, 4.26, 20.757], [9.546, 4.156, 19.36], [1.518, 5.953, 22.596], [2.769, 2.453, 24.182], [6.722, 7.71, 24.549], [2.256, 9.536, 20.605], [3.149, 8.842, 17.217], [8.018, 9.456, 24.174], [4.238, 9.452, 22.788], [0.104, 0.707, 23.074], [8.019, 2.455, 24.178], [1.212, 9.942, 18.96], [8.019, 5.956, 24.181], [2.767, 5.951, 24.183], [0.104, 7.706, 23.075], [3.912, 7.703, 24.606], [6.771, 9.255, 20.398], [3.917, 4.201, 24.608], [5.338, 3.648, 14.189], [5.353, 7.703, 23.078], [2.964, 0.782, 21.056], [4.241, 5.953, 22.795], [1.919, 2.392, 20.509], [1.47, 7.703, 24.551], [0.107, 4.206, 23.078], [2.872, 4.278, 20.43], [3.775, 0.497, 17.916], [9.163, 0.703, 24.599], [9.49, 9.457, 22.782], [5.513, 7.722, 20.922], [3.911, 0.698, 24.601], [1.521, 2.463, 22.595], [9.993, 0.649, 17.155], [0.372, 4.156, 20.98], [6.178, 0.683, 20.78], [4.305, 7.683, 18.698], [5.358, 4.205, 23.082], [2.909, 7.547, 20.213], [4.369, 4.157, 19.021], [9.308, 4.014, 17.264], [4.243, 2.456, 22.794], [1.517, 9.454, 22.592], [9.166, 4.204, 24.602], [5.352, 0.703, 23.076], [2.265, 0.94, 16.602], [9.924, 0.685, 19.197], [1.474, 4.206, 24.556], [5.416, 5.93, 19.039], [9.491, 5.956, 22.792], [3.078, 5.933, 18.142], [9.586, 6.164, 16.252], [6.519, 8.209, 18.488], [6.568, 3.767, 16.27], [3.452, 2.226, 18.956], [6.166, 3.23, 18.585], [7.389, 1.934, 15.642], [5.246, 7.702, 16.518], [10.102, 7.954, 17.624], [8.807, 5.093, 12.768], [1.485, 4.658, 16.45], [3.869, 8.126, 15.022], [0.594, 2.565, 16.423], [9.588, 6.979, 13.774], [0.016, 2.318, 14.279], [4.16, 4.053, 16.911], [1.512, 7.692, 12.676], [6.76, 10.485, 15.533], [6.992, 0.398, 13.448], [0.315, 9.437, 14.311], [0.925, 9.437, 16.535], [7.965, 8.152, 16.129], [0.447, 7.722, 20.948], [4.137, 2.368, 13.361]]}, "structure_after_r2SCAN": {"cell_angstrom": [10.5, 10.5, 30.0], "elements": "O O Si O O Si O Si Si O O O Si O O O O O O O O O O Si O O O O O Si Si O Si Si O O O O Si O O O O Si Si O Si Si Si O O Si Si O Si O O O Si O O O Si O Si O O Si O O O Si O O Hf O O O Hf O Hf O O O O O O Hf O O Hf O O O O O Hf O Hf O Hf O Hf O Hf Hf O Hf Hf Hf O Hf O O Hf O O Hf O Hf O Hf O O O O O O O O Hf Hf O Hf O O O O Hf O Hf O O O O Th O Th O O O O O Po O Po Th O O O O Po O O Th O O Po", "tags": "101110010000011110111100011001100101111000100010100000101101001000011010121221211211122112111121122211222212222121212122112212211112111222211212111111111111111111111111", "positions_angstrom": [[6.529, 7.156, 11.317], [4.267, 9.809, 9.0], [2.359, 2.698, 10.684], [8.098, 6.262, 18.777], [1.09, 2.455, 11.675], [1.011, 0.326, 6.953], [6.202, 9.382, 7.08], [6.832, 10.357, 11.942], [4.406, 6.244, 7.422], [1.91, 1.123, 5.851], [3.037, 5.492, 7.812], [6.726, 3.792, 5.392], [10.164, 8.204, 6.84], [1.217, 6.782, 10.184], [0.098, 4.685, 12.763], [5.111, 7.57, 13.499], [8.393, 3.211, 11.848], [7.624, 4.59, 7.81], [2.138, 9.252, 10.585], [5.44, 9.495, 11.673], [3.617, 3.196, 11.61], [2.801, 1.243, 10.145], [8.337, 10.475, 8.07], [10.288, 6.881, 9.382], [7.386, 8.302, 9.119], [1.972, 3.812, 9.571], [8.031, 9.354, 11.419], [5.408, 3.419, 7.674], [9.9, 5.67, 8.376], [0.299, 7.962, 13.724], [5.166, 7.891, 11.921], [10.489, 1.35, 7.658], [3.357, 1.663, 6.378], [2.155, 7.728, 11.148], [8.288, 2.269, 6.739], [8.202, 4.817, 14.564], [2.059, 3.328, 13.974], [4.612, 10.312, 14.564], [7.769, 7.978, 10.627], [9.252, 4.658, 5.888], [2.946, 2.609, 7.659], [0.332, 9.541, 6.227], [3.76, 7.379, 11.229], [2.288, 4.052, 7.988], [7.985, 3.82, 6.42], [8.599, 2.178, 9.374], [7.607, 2.557, 10.619], [4.647, 9.438, 7.459], [2.786, 10.27, 9.518], [0.233, 6.815, 6.205], [1.908, 10.267, 8.177], [6.268, 4.406, 8.663], [8.918, 1.454, 7.977], [4.84, 5.424, 6.056], [2.688, 5.464, 16.422], [10.433, 8.205, 8.454], [6.728, 6.016, 16.602], [6.544, 3.712, 10.077], [7.622, 9.087, 7.734], [9.107, 7.028, 10.518], [4.16, 0.255, 6.606], [5.475, 5.844, 8.63], [0.647, 3.17, 13.069], [4.175, 7.852, 7.212], [10.364, 5.351, 6.844], [8.543, 8.26, 6.681], [1.026, 4.237, 6.986], [6.5, 7.609, 16.811], [5.066, 1.172, 16.808], [4.233, 2.712, 5.462], [6.782, 1.213, 11.033], [5.255, 3.833, 6.077], [0.708, 7.449, 15.246], [6.43, 0.964, 24.318], [6.564, 2.824, 20.222], [6.433, 4.464, 24.328], [1.179, 0.962, 24.319], [0.113, 1.038, 20.746], [2.475, 9.705, 23.95], [3.222, 6.31, 15.17], [6.57, 6.229, 20.241], [9.2, 2.712, 22.559], [8.381, 9.904, 19.352], [0.292, 2.796, 18.663], [0.015, 6.085, 18.804], [8.872, 7.964, 24.371], [6.478, 6.211, 22.367], [1.382, 6.204, 20.222], [5.21, 4.392, 20.696], [6.475, 9.714, 22.361], [9.209, 7.892, 19.32], [8.3, 2.385, 19.3], [3.889, 9.901, 19.138], [7.717, 7.897, 20.695], [6.479, 2.72, 22.365], [7.753, 4.526, 20.529], [9.246, 4.393, 19.17], [1.227, 6.208, 22.367], [2.477, 2.708, 23.952], [6.431, 7.965, 24.32], [1.983, 9.849, 20.386], [2.856, 9.108, 16.903], [7.726, 9.711, 23.945], [3.947, 9.707, 22.559], [-0.187, 0.962, 22.845], [7.728, 2.71, 23.949], [1.045, 10.312, 18.683], [7.727, 6.211, 23.952], [2.476, 6.206, 23.954], [-0.188, 7.961, 22.846], [3.62, 7.958, 24.377], [6.476, 9.513, 20.188], [3.625, 4.456, 24.379], [5.044, 3.442, 14.179], [5.061, 7.958, 22.849], [2.713, 1.072, 20.838], [3.95, 6.208, 22.566], [1.624, 2.662, 20.284], [1.179, 7.958, 24.322], [-0.184, 4.461, 22.849], [2.565, 4.558, 20.194], [3.388, 0.785, 17.665], [8.872, 0.958, 24.37], [9.198, 9.712, 22.553], [5.209, 7.986, 20.683], [3.62, 0.953, 24.372], [1.23, 2.718, 22.365], [9.706, 0.86, 16.942], [0.084, 4.408, 20.749], [5.886, 0.935, 20.561], [3.99, 7.946, 18.483], [5.066, 4.46, 22.853], [2.596, 7.831, 19.984], [4.063, 4.412, 18.815], [8.99, 4.229, 17.09], [3.952, 2.711, 22.565], [1.225, 9.709, 22.363], [8.875, 4.459, 24.372], [5.061, 0.958, 22.847], [1.938, 1.194, 16.279], [9.642, 0.927, 18.975], [1.182, 4.461, 24.327], [5.082, 6.192, 18.834], [9.2, 6.211, 22.563], [2.747, 6.235, 17.9], [9.293, 6.382, 16.15], [6.259, 8.418, 18.27], [6.294, 3.823, 16.121], [3.088, 2.498, 18.711], [5.847, 3.438, 18.393], [7.278, 2.001, 15.517], [4.971, 7.969, 16.33], [9.837, 8.253, 17.446], [8.64, 5.174, 12.664], [1.178, 4.882, 16.252], [3.65, 8.306, 14.802], [0.225, 2.802, 16.215], [9.428, 7.101, 13.517], [-0.304, 2.396, 14.073], [3.853, 4.316, 16.723], [1.512, 7.66, 12.636], [6.469, 10.657, 15.453], [7.084, 0.236, 13.462], [0.247, 9.543, 14.005], [0.643, 9.673, 16.288], [7.706, 8.201, 15.946], [0.134, 7.972, 20.708], [3.717, 2.262, 13.441]]}, "run_times": ["melt and quench of 2 cells with the learned potential PET-MAD, 64 runs (168 atoms): 4,283 to 6,099 s each on 4 vCPUs (AMD EPYC).", "r²SCAN relaxation, 128 runs (168 atoms): 510 to 3,477 s each on 16 vCPUs (AMD EPYC, Intel Xeon).", "HSE06 single point, 4 runs (168 atoms): 760 to 1,526 s each on 16 vCPUs (AMD EPYC, Intel Xeon)."]}